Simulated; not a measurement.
{"formula": "CH6MnN10", "space_group": "P2_1/c", "property": "orbital make-up of the electronic states", "method": {"name": "r²SCAN+rVV10, with Löwdin's projections of the states", "program": "our DFT code", "known_error": "In our tests on 61 crystals, our DFT code and VASP agreed within 0.05 eV on a centre and 1 point on a share nine times in ten, but another choice of orbitals often changes a share by 10 to 60% of itself, and typically moves a centre by 0.1 eV, or by 0.3 for an early metal's d and 0.7 for a metal's p."}, "notes": ["Our DFT code projects the states on free atoms' orbitals, made orthogonal by Löwdin's method, and our own script averages over energy, so counts and shares are approximate.", "A shell's centre is the mean energy of the middle 80% of its filled states, over all its element's atoms, and its marks are the means around their 10% and 90% points. Its count includes its share of the bonds, so a formally empty shell has one too.", "What a shell has below the lowest energy that is counted, as in the 2s bands of N, O and F, is left out, so its count can be short.", "Energies are from the valence-band top, and states are counted down to −12 eV. A shell may have gaps between its marks, so its centre is a mean and needn't be a level. Weight in a distant band can pull a mark far out, and the centre too.", "The shares of the highest filled and the lowest empty state are means over any states that are degenerate with them. Those within 0.3 eV can differ, since a flatter band nearby can outweigh that state.", "The rest of the states lies in shells that aren't named, such as most elements' outer s, or in no orbital, as between the atoms. Most metals' empty p shells aren't projected on, so their neighbours' counts and shares take in part of that weight.", "The remaining notes are on the crystal's structure and ground state.", "r²SCAN makes azides too stable beside N₂. So an azide can seem stable though the real one would release energy by giving off N₂.", "Without a U, the gap in r²SCAN+rVV10 of a compound with moments on an open d shell can be several times too narrow.", "r²SCAN+rVV10 can choose the wrong magnetic order, or give one to a crystal that really has none."], "caution": "The crystal's structure or ground state is in some doubt; see the notes after the results.", "structure": {"cell": {"a": 6.05, "b": 6.921, "c": 18.27, "beta": 101.86}, "sites": [["Mn", "4e", 0.1329, 0.2441, 0.3829], ["C", "4e", 0.3978, 0.2107, 0.666], ["N", "2a", 0, 0, 0], ["N", "2c", 0, 0, 0.5], ["N", "4e", 0.034, 0.5363, 0.2665], ["N", "4e", 0.0722, -0.0098, 0.4452], ["N", "4e", 0.1102, 0.0665, 0.2852], ["N", "4e", 0.1554, 0.0824, 0.9857], ["N", "4e", 0.1752, 0.5003, 0.3196], ["N", "4e", 0.2292, 0.6941, 0.6448], ["N", "4e", 0.3686, 0.7503, 0.6142], ["N", "4e", 0.4951, 0.7331, 0.9], ["N", "4e", 0.491, 0.1937, 0.4167], ["H", "4e", 0.2366, 0.1371, 0.6484], ["H", "4e", 0.3485, 0.6875, 0.3841], ["H", "4e", 0.3714, 0.1465, 0.1873], ["H", "4e", 0.4574, 0.6003, 0.9194], ["H", "4e", 0.3984, 0.195, 0.0572], ["H", "4e", 0.5112, 0.1275, 0.7084]], "relaxed_in": "r²SCAN+rVV10", "starting_structure": "a measured one from the Crystallography Open Database"}, "values": {"filled_shells": {"Mn 3d": {"electrons_per_atom": 5.2, "centre_eV": -2.07, "lower_mark_eV": -5.3, "upper_mark_eV": -0.2}, "C 2p": {"electrons_per_atom": 3.1, "centre_eV": -6.08, "lower_mark_eV": -9.0, "upper_mark_eV": -5.2}, "N 2p": {"electrons_per_atom": 3.3, "centre_eV": -5.84, "lower_mark_eV": -9.1, "upper_mark_eV": -1.4}, "H 1s": {"electrons_per_atom": 0.5, "centre_eV": -7.12, "lower_mark_eV": -10.0, "upper_mark_eV": -5.2}}, "shares_within_0.3_eV_of_the_valence_band_top_percent": {"Mn 3d": 50, "N 2p": 43, "the rest": 7}, "shares_within_0.3_eV_of_the_conduction_band_bottom_percent": {"Mn 3d": 50, "N 2p": 41, "H 1s": 2, "the rest": 7}, "shares_of_the_highest_filled_state_percent": {"N 2p": 49, "Mn 3d": 45, "the rest": 6}, "shares_of_the_lowest_empty_state_percent": {"N 2p": 62, "Mn 3d": 15, "H 1s": 6, "C 2p": 1, "the rest": 16}}, "ground_state": {"method": "r²SCAN+rVV10", "program": "our DFT code", "energy_above_hull_meV_per_atom": 297, "magnetic_order": "antiferromagnetic"}, "notes_on_the_results": {"notes": ["The remaining notes are on the crystal's structure and ground state.", "Its volume ends 7% smaller than in the measured structure from which it began."]}, "run_times": {"this_property": ["Our DFT code, r²SCAN+rVV10 single point with density of states (144 atoms, 36 k-points, 160-point k-mesh for the density of states, spin-polarised): 16 min on 16 vCPUs (AMD EPYC)."]}}